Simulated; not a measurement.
{"formula": "Zr6AuGa", "space_group": "Pm-3", "property": "electric field gradients and quadrupole couplings", "method": {"name": "r²SCAN", "program": "dft", "known_error": "In our tests on 74 crystals, 83 quadrupole couplings of various elements lay typically 10% from the measured ones, and within 25% four times in five, though small ones can be far off."}, "notes": ["The gradients are for atoms at rest. Vzz is the tensor's principal value of largest size. A coupling is the size of eQVzz/h, for the isotope's tabulated quadrupole moment Q (Stone, IAEA, INDC(NDS)-0833, 2021).", "Spin–orbit coupling is left out, which can move the gradients at and beside Au. In our tests it moved some heavy elements' by next to nothing, and Bi's in Bi₂Se₃ by over half."], "structure": {"cell": {"a": 5.494}, "sites": [["Zr", "6f", 0.2486, 0, 0.5], ["Au", "1a", 0, 0, 0], ["Ga", "1b", 0.5, 0.5, 0.5]], "relaxed_in": "r²SCAN", "starting_structure": "a guess, made by putting other elements into a known structure and scaling its cell"}, "values": {"sites": {"Zr": {"Vzz_1e21_V_per_m2": 12.3, "asymmetry": 0.39, "Vzz_axis": "along ⟨100⟩ (towards a neighbouring Zr)", "isotope": "91Zr", "quadrupole_coupling_size_MHz": 52.4, "highest_NQR_line_MHz": 15.3}, "Au": {"Vzz_1e21_V_per_m2": 0.0}, "Ga": {"Vzz_1e21_V_per_m2": 0.0}}}, "ground_state": {"method": "r²SCAN", "program": "dft", "energy_above_hull_meV_per_atom": 19, "magnetic_order": "none"}, "run_times": {"this_property": ["r²SCAN single point with electric field gradients (8 atoms, 2,662 k-points): 11 s on 16 vCPUs (AMD EPYC).", "r²SCAN single point with electric field gradients (8 atoms, 1,024 k-points): 13 s on 4 vCPUs (AMD EPYC).", "Together these used 3.8 vCPU-minutes."]}}